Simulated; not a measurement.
{"formula": "Mn2Sb", "space_group": "P4/nmm", "property": "relaxed structure and ground state", "method": {"name": "MS2", "program": "VASP 6.6.1", "in_general": "The crystal is relaxed with density functional theory in VASP, a plane-wave PAW code, using MS2, a meta-GGA functional, with spin. DFT starts from a learned potential's guess (PET-MAD or PET-OMat) where that lies near the starting structure, and from the starting structure too where the guess goes far. A few collinear magnetic orders are tried wherever a moment survives, and the relaxation keeps the starting symmetry unless such an order lowers it. All this is at 0 K, for perfectly ordered crystals, without zero-point energy, spin–orbit coupling, a Hubbard U or long-range dispersion forces. VASP gives the energies, forces and stresses, and our own optimiser moves the atoms and the cell, with the stress corrected for the finite cutoff. In our tests, runs on one structure settled in states up to 0.17 eV per atom apart, and volumes were up to 8% too small.", "caveats": ["In our tests on magnetic metals, MS2's runs in VASP on one structure settled in states up to 0.17 eV per atom apart."]}, "values": {"volume_Å3_per_atom": 16.3, "density_g_per_cm3": 7.86, "formation_energy_eV_per_atom": -0.091, "band_gap_eV": 0.0, "magnetic_order": "ferrimagnetic", "net_spin_moment_μB_per_formula_unit": 1.94, "largest_atomic_spin_moment_μB": 3.67}, "structure": {"origin_choice": 2, "cell": {"a": 3.905, "c": 6.416}, "sites": [["Mn", "2a", 0.75, 0.25, 0], ["Mn", "2c", 0.25, 0.25, 0.2793], ["Sb", "2c", 0.25, 0.25, 0.7078]], "relaxed_in": "MS2", "starting_structure": "a measured one from the Crystallography Open Database", "before_relaxation": {"space_group": "P4/nmm", "origin_choice": 2, "cell": {"a": 4.078, "c": 6.557}, "sites": [["Mn", "2a", 0.75, 0.25, 0], ["Mn", "2c", 0.25, 0.25, 0.2897], ["Sb", "2c", 0.25, 0.25, 0.7207]]}}, "measured": ["Measured at an unlisted temperature: a = 4.078 Å and c = 6.557 Å (Zeitschrift für Kristallographie 171, 23, 1985; COD 9008320). The relaxed volume is 10.3% smaller. In the measured cell, the relaxed fractional coordinates put every atom within 0.09 Å of its measured place."], "notes_on_the_results": {"notes": ["Relaxed Mn₂Sb: space group P4/nmm, 6 atoms in the primitive cell, 16.30 Å³ per atom, 7.86 g/cm³", "Neighbours: Mn1 has 8 Mn (4 at 2.65 and 4 at 2.76 Å) and 4 Sb at 2.71 Å [cuboctahedron]. Mn2 has 4 Mn at 2.65 Å and 5 Sb (1 at 2.75 and 4 at 2.76 Å). Sb has 9 Mn (4 at 2.71, 1 at 2.75 and 4 at 2.76 Å). The shortest Sb–Sb distance is 3.84 Å.", "Formation energy: −0.091 eV per atom, from antiferromagnetic distorted δ-Mn (space group I4/mmm, not its usual form) and rhombohedral Sb (space group R-3m).", "Magnetism: ferrimagnetic, with a net moment of 1.94 μB per formula unit (μ₀M = 0.462 T). Spins are opposed in all of the Mn1–Mn2 pairs at 2.65 Å and in none of the Mn1–Mn1 pairs at 2.76 Å. The moments within atomic spheres, whose radii are about 0.4 of each atom's shortest bond and so grow with it, are Mn1 −1.84, Mn2 3.67 μB.", "This is the lowest state found from 22 collinear starts (four more did not converge). On one structure close to the final one, rougher runs with fewer k-points give the states these energies in meV per Mn, by the share of pairs that are opposed: this order (all of Mn1–Mn2 at 2.65 Å and none of Mn2–Mn2 at 3.96 Å), −186; 3/4 of Mn1–Mn2 at 2.65 Å and half of Mn2–Mn2 at 3.96 Å, −30; parallel, 0. With each relaxed and with the full k-points, this state lies 150 meV per Mn below parallel spins. The list leaves out further states, from +32 up.", "Band gap (MS2): none, so it is a metal. The density of states at the Fermi level, averaged over about 0.1 eV, is 0.62 per eV per atom. Its spin polarisation is 27%, in favour of the minority spin."]}, "run_times": {"this_calculation": ["VASP, MS2 single point, 17 runs (spin-polarised, light settings): from 2.8 min (6 atoms, 75 k-points) to 2.1 h (6 atoms, 216 k-points) on 4 vCPUs, summing to 8.1 h.", "VASP, MS2 single point, 10 runs (spin-polarised): from 8.3 min (6 atoms, 432 k-points) to 1.7 h (12 atoms, 108 k-points, light settings) on 16 vCPUs, summing to 6.8 h.", "The learned potential PET-OMat, finite-difference Hessian to precondition DFT's relaxation, 7 runs (6 atoms): 8 to 12 s each on 4 vCPUs (AMD EPYC), summing to 67 s.", "VASP, MS2 relaxation, 7 runs (6 atoms, spin-polarised): from 16 min (432 k-points, 3 steps) to 3.0 h (192 k-points, 8 steps) on 16 vCPUs, summing to 5.6 h.", "VASP, MS2 single point, with its SCF unconverged, 7 runs (spin-polarised, light settings): from 2.9 h (6 atoms, 256 k-points) to 4.9 h (12 atoms, 128 k-points) on 4 vCPUs, summing to 28 h.", "VASP, MS2 single point, with its SCF unconverged, 3 runs (12 atoms, spin-polarised, light settings): from 2.2 h (108 k-points) to 3.4 h (128 k-points) on 16 vCPUs (Intel Xeon), summing to 8.1 h.", "VASP, check of an input that wasn't run, unfinished, 4 runs: 1 to 2 s each on 4 vCPUs (Intel Xeon), summing to 7 s.", "VASP, check of an input that wasn't run, unfinished, 3 runs: 2 to 3 s each on 16 vCPUs, summing to 7 s.", "VASP, MS2 relaxation, with its SCF unconverged (6 atoms, 192 k-points, spin-polarised): 1.8 h on 16 vCPUs (AMD EPYC).", "VASP, MS2 single point with band energies (6 atoms, 490 k-points, bands at 126 k-points, spin-polarised): 11 min on 16 vCPUs (Intel Xeon).", "Together these used 504 vCPU-hours."]}}